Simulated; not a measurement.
{"molecule": "BCpMe2", "what": "The cross section and rate for the ionisation of (cyclopentadienyl)dimethylborane by electrons, with its polarisability, in the gas", "formula": "C7H11B", "ligands": {"Cp": "cyclopentadienyl", "Me": "methyl"}, "about": "Each species is calculated as one molecule in vacuum, in its lowest form found. Molecules are chosen to fill series, and some have never been made.", "series": ["The ions of MCpMe2, in the gas", "The ions of BMe2X, in the gas"], "method": {"structure": "The lowest form found of the neutral, a singlet, from starts that the learned potential OrbMol-v2 proposed. It was relaxed in ωB97X-D3(BJ), in PySCF.", "cross_section": "The binary-encounter-Bethe (BEB) model of Kim and Rudd (Phys. Rev. A 50, 3954), a formula with no fitted constant, on the binding and kinetic energies of Hartree–Fock orbitals from PySCF 2.15.1. Those are in def2-TZVP. The level with the largest share (100%) of the orbital that ωB97X-D3(BJ)'s ion lacks is moved to ωB97M-V's vertical ionisation energy, as is any that lies above that, and the others keep Hartree–Fock's energies, which are often too deep. The rates depend strongly on those levels, so they're rougher than the peak. It's the total over all the ions that a collision gives, but leaves out excitation followed by autoionisation. Orbitals of like energies are listed together.", "on_G₀W₀'s_levels": "The same sum, on ωB97X-D3(BJ)'s orbitals in that basis, with their binding energies from PySCF's G₀W₀ (density-fitted, by analytic continuation), and with no level moved. Each estimates a band of the photoelectron spectrum, without spin–orbit coupling, though beyond about 20 eV a real band often breaks up into satellites. Levels that DFT puts deeper than 40 eV only keep DFT's energies, and are marked so. A level's make-up is Löwdin's, in the free atoms' orbitals.", "dipole_and_polarisability": "ωB97M-V without its VV10 term, in PySCF, with all electrons in x2c-TZVPPall and diffuse functions. The polarisability is the electronic part alone, from the dipole in small static fields."}, "checks_against_measurements": ["On 13 measured peak cross sections of main-group molecules (etchants, CO2 and halides of Si, Ga, Ge and Sn), BEB on Hartree–Fock's levels is off by a mean of 1.54 Å² (20.6%), and it misses the limits that were set beforehand (20% in values, 50% in their differences, and 85% of those with the right sign). Its mean signed error is -9.8%, and its largest is 3.71 Å². Its differences between related molecules are 38% off, and 10 of the 11 that are clearly not zero have the right sign. On those 13, BEB on G₀W₀'s levels is off by 22.7%, and misses the limits too. On 7 more (alcohols, oxides of nitrogen and C2H2), which are too few to judge, the two are off by 12.5% and 20.6%, or 16.1% and 19.5% with a rough value for SiMe4.", "The rates, and the cross sections away from the peak, aren't checked.", "On 240 measured photoelectron bands up to 20 eV, of 50 small closed-shell molecules with no metal (matched in order), G₀W₀ is off by a mean of 0.24 eV (1.6%) and at most 1.0 eV, which passes the limit of 3% that was set beforehand. On 58 measured first bands of closed shells, many with heavy atoms, G₀W₀ is off by a mean of 0.15 eV (1.3%) and at most 0.5 eV, which passes the limit of 3% that was set beforehand. Radicals' aren't checked.", "On 16 measured polarisabilities (of hydrides, halides, three metallocenes and OsO4), ωB97M-V is off by a mean of 0.31 Å³ (3.6%), which passes the limit of 6% that was set beforehand, as do its trends. It had no case like this one, so this counts as unchecked."], "vertical_ionisation_energy_eV": {"ωB97M-V": 8.33, "PBE0-D3(BJ)": 8.26, "r²SCAN-D4": 8.21, "B2GP-PLYP-D3(BJ)": 8.4, "CCSD(T)": 8.56}, "Hartree–Fock_orbitals_[binding_eV,kinetic_eV,electrons]": [[8.4, 28.9, 2, "moved to the ionisation energy"], [10.3, 30.8, 2], [12.0, 33.6, 2], [12.6, 31.1, 2], [13.8, 32.6, 4], [14.2, 30.8, 4], [14.8, 28.1, 2], [15.2, 30.4, 4], [15.6, 25.4, 2], [17.0, 28.5, 2], [18.9, 26.1, 2], [19.8, 34.6, 2], [20.4, 36.2, 2], [24.9, 34.0, 2], [25.4, 37.0, 2], [26.1, 42.0, 2], [26.6, 35.2, 2], [31.4, 37.9, 2], [206.6, 296.7, 2], [305.2, 435.9, 14]], "BEB_cross_section_Å²": {"10 eV": 0.369, "12 eV": 1.01, "15 eV": 2.56, "20 eV": 6.55, "30 eV": 12.6, "50 eV": 17.6, "70 eV": 18.6, "100 eV": 18.0, "200 eV": 14.2, "500 eV": 8.28, "1000 eV": 5.01}, "its_peak": {"eV": 74, "Å²": 18.6}, "BEB_rate_coefficient_for_Maxwellian_electrons_m³_per_s": {"kT = 2 eV": {"value": 5.8e-16, "with_the_methods'_highest_and_lowest_ionisation_energies": [5.2e-16, 6.1e-16]}, "kT = 3 eV": {"value": 4e-15, "with_the_methods'_highest_and_lowest_ionisation_energies": [3.8e-15, 4.2e-15]}, "kT = 5 eV": {"value": 2.5e-14, "with_the_methods'_highest_and_lowest_ionisation_energies": [2.4e-14, 2.5e-14]}, "kT = 10 eV": {"value": 1.3e-13, "with_the_methods'_highest_and_lowest_ionisation_energies": [1.3e-13, 1.3e-13]}}, "on_G₀W₀'s_levels": {"G₀W₀_levels_[binding_eV,kinetic_eV,electrons,make-up]": [[8.5, 31.0, 2, "96% C 2p"], [9.9, 32.8, 2, "80% C 2p"], [11.2, 34.4, 2, "64% C 2p"], [11.8, 31.7, 2, "77% C 2p"], [12.7, 34.6, 2, "75% C 2p, 22% H 1s"], [13.0, 34.1, 4, "70% C 2p, 26% H 1s"], [13.5, 27.1, 2, "60% C 2p, 37% H 1s"], [13.9, 32.6, 4, "66% C 2p, 27% H 1s"], [14.3, 25.5, 2, "60% C 2p, 30% H 1s"], [14.6, 26.2, 2, "61% C 2p, 24% H 1s"], [15.4, 28.6, 2, "67% C 2p"], [17.2, 26.5, 2, "60% C 2p, 28% H 1s"], [17.9, 36.2, 4, "48% C 2p, 24% C 2s"], [22.0, 36.4, 4, "50% C 2s, 28% H 1s"], [22.5, 42.6, 2, "56% C 2s, 28% C 2p"], [23.0, 35.6, 2, "49% C 2s, 21% H 1s"], [26.5, 38.4, 2, "65% C 2s, 21% C 2p"], [186.3, 296.2, 2, "99% B 1s", "DFT's"], [279.2, 435.4, 14, "99% C 1s", "DFT's"]], "BEB_cross_section_Å²": {"10 eV": 0.319, "12 eV": 1.09, "15 eV": 3.26, "20 eV": 7.96, "30 eV": 14.7, "50 eV": 20.0, "70 eV": 20.9, "100 eV": 20.1, "200 eV": 15.7, "500 eV": 9.09, "1000 eV": 5.48}, "its_peak": {"eV": 70, "Å²": 20.9}, "BEB_rate_coefficient_for_Maxwellian_electrons_m³_per_s": {"kT = 2 eV": 6.4e-16, "kT = 3 eV": 4.7e-15, "kT = 5 eV": 2.9e-14, "kT = 10 eV": 1.5e-13}, "agreement": "Its first level, at 8.49 eV, is 2% above ωB97M-V's vertical ionisation energy. Its peak is 12% above that on Hartree–Fock's levels, and its rate at kT = 3 eV is 17% above theirs."}, "in_ωB97M-V": {"dipole_moment_D": 0.45, "mean_polarisability_Å³": 14.3}, "atoms_in_ωB97X-D3(BJ)_Å": "B 0.000 0.000 0.000; C 3.101 -0.091 -0.582; C 2.006 0.656 -0.889; C 1.249 0.939 0.376; C 2.119 0.371 1.435; C 3.178 -0.261 0.863; H 3.820 -0.495 -1.299; H 1.686 0.970 -1.884; H 0.920 1.980 0.510; H 1.887 0.408 2.502; H 3.954 -0.824 1.386; C -0.013 -1.535 0.331; H 0.986 -1.965 0.490; H -0.569 -1.662 1.280; H -0.555 -2.126 -0.424; C -1.245 0.693 -0.674; H -1.822 0.029 -1.336; H -1.002 1.622 -1.214; H -1.928 0.985 0.148", "run_times": ["ωB97X-D3(BJ) relaxations of a neutral species, with its vibrations, and its single points in four functionals and with spin–orbit coupling, and its ions at that structure, its Hartree–Fock orbitals and its dipole in small fields, in PySCF (19 atoms): 580 s on 8 vCPUs (AMD EPYC).", "ωB97X-D3(BJ) single points of a neutral and its cation, with the neutral's Hartree–Fock orbitals and G0W0 levels, in PySCF (19 atoms): 77 s on 8 vCPUs (Intel Xeon)."]}